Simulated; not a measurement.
{"formula": "CaZn4", "space_group": "Cmcm", "property": "Bader charges", "method": {"name": "r²SCAN, with Bader's analysis of the density", "program": "our DFT code", "known_error": "In our tests on over 100 crystals, our DFT code's and VASP's mean charges of an element differed by 0.01 e in the median, and by about 0.3 e at most, in perchlorates, where our DFT code's match a calculation with all the electrons."}, "notes": ["Sites are numbered by element in the order of the structure's list, and are given only where an element's atoms differ by 0.05 e or more.", "A Bader charge is not an oxidation state: in a salt it's usually smaller, and in an alloy it also counts how the atoms share the space.", "Our own script averages the atoms' charges, and gives any maximum of the density on a bond between two like atoms of a non-metal or metalloid to those atoms.", "Electrons between the atoms, as in an electride, count as an atom's unless the density has a maximum there."], "values": {"mean_charges_e": {"Ca": 1.41, "Zn": -0.35}, "charges_of_unlike_sites_e": {"Zn1": -0.49, "Zn2": -0.37, "Zn3": -0.27}, "mean_basin_volumes_Å3": {"Ca": 14.6, "Zn": 19.6}}, "structure": {"cell": {"a": 6.232, "b": 10.108, "c": 5.891}, "sites": [["Ca", "4c", 0, 0.235, 0.25], ["Zn", "4c", 0, 0.6559, 0.25], ["Zn", "4c", 0, 0.8997, 0.25], ["Zn", "8e", 0.2879, 0, 0]], "relaxed_in": "r²SCAN", "starting_structure": "a calculated one from the Open Quantum Materials Database"}, "ground_state": {"method": "r²SCAN", "program": "our DFT code", "energy_above_hull_meV_per_atom": 25, "magnetic_order": "none"}, "run_times": {"this_property": ["Our DFT code, r²SCAN single point with Bader charges (10 atoms, 504 k-points): 49 s on 4 vCPUs (Intel Xeon)."]}}